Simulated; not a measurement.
{"formula": "BaYCuS3", "space_group": "P2_1/m", "property": "band gap under pressure", "method": {"name": "r²SCAN, from cells of slightly less and more volume with the shape and atoms relaxed, at 0 K", "program": "dft", "known_error": "In our tests of r²SCAN on nine mostly stiff crystals without moments, the gap's dE/d ln V was on average 1.0 eV from the measured one and its dE/dP 7 meV per GPa, though a soft crystal's error per GPa can be many times that."}, "notes": ["The remaining notes are on the crystal's structure and ground state.", "r²SCAN puts Cu's and Ag's filled d levels too high, so such a compound's gap is typically 0.6 to 1.1 eV too narrow, and can close."], "caution": "Some of these results are doubtful; see the notes after them.", "structure": {"cell": {"a": 8.549, "b": 3.998, "c": 8.855, "beta": 105.57}, "sites": [["Ba", "2e", 0.1936, 0.25, 0.2427], ["Y", "2e", 0.6731, 0.25, 0.1632], ["Cu", "2e", 0.083, 0.25, 0.5925], ["S", "2e", 0.1141, 0.25, 0.8621], ["S", "2e", 0.5502, 0.25, 0.8381], ["S", "2e", 0.7966, 0.25, 0.4774]], "relaxed_in": "r²SCAN", "starting_structure": "a calculated one from the Open Quantum Materials Database"}, "values": {"gap_slope_with_pressure_meV_per_GPa": -10.2, "gap_slope_with_log_volume_eV": 0.58, "least_direct_gap_slope_with_log_volume_eV": 0.58, "hydrostatic_bulk_modulus_GPa": 57.0}, "ground_state": {"method": "r²SCAN", "program": "dft", "energy_above_hull_meV_per_atom": 35, "band_gap_eV": 0.97, "magnetic_order": "none"}, "notes_on_the_results": {"notes": ["With 2% less and more volume (steps of 0.02 in ln V), and the shape and atoms relaxed, the pressure changes by +1.19 and −1.09 GPa, which is a bulk modulus of 57.0 GPa. Each 1% of volume changes a by 0.40%, b by 0.27% and c by 0.32%, and the angles too.", "The r²SCAN gap changes by −12 meV when squeezed and by +11 meV when stretched, so dE/d ln V is 0.58 eV and dE/dP is −10.2 meV per GPa.", "The gap stays direct, so the least direct gap has nearly the same slope.", "A slope of under 1 eV in the volume is within the method's error, so even its sign is unsure.", "The remaining notes are on the crystal's structure and ground state.", "The crystal lies 35 meV per atom above another structure of this formula, one from the Materials Project in space group Cmcm."]}, "run_times": {"this_property": ["r²SCAN relaxation in a fixed cell, 7 runs (12 atoms, 144 k-points): from 11 s (1 step) to 29 s (4 steps) on 16 vCPUs, summing to 2.1 min.", "r²SCAN single point with band energies, 3 runs (12 atoms, 72 k-points, bands at 61 k-points): 6 to 12 s each on 16 vCPUs, summing to 29 s.", "Together these used 42 vCPU-minutes."]}}